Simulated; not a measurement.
{"formula": "Sr2NiPt3Sn4", "space_group": "P-4m2", "property": "relaxed structure and formation energy", "method": {"name": "r²SCAN", "program": "our DFT code", "known_error": "On alloys and other crystals with few anions or none in our tests, it missed measured formation enthalpies by 0.05 eV per atom and volumes by 1.5% on average. Its competing phases and elements may have used any of our builds. Put on one zero, their energies agreed within 0.13 meV per atom in nine of ten, but about one magnetic run in fifty ended in another state."}, "notes": ["A learned potential took the relaxation's first steps, and DFT finished it. No distortion of lower symmetry was looked for, except any that an order of spins or orbitals brings, so the crystal may be unstable against one.", "The values with spin–orbit coupling rest on a further run, with no atom moved. All the others leave it out. In our tests on six compounds, our DFT code and VASP differed by 0.01 eV per atom on average in the coupling's effect on the formation energy.", "The hull is built from a list of measured and predicted phases of these elements, in the same method. Most of those were relaxed by a learned potential and then loosely by DFT, which in a few left the potential's cell as it was.", "In our tests the cohesive energies of 22 transition metals missed by 0.4 eV per atom on average, and a compound carries its elements' errors in proportion.", "The states at the Fermi level are averaged over about 0.1 eV.", "A label such as Pt1 counts that element's sites, in the structure's order.", "Our list of phases has no other structure of this formula, so none was compared.", "r²SCAN puts grey tin, the reference for Sn, about 0.1 eV per atom too far below white tin, the metal (against the real difference in Mehl et al., arXiv:2010.07168). So a metal's formation energy can be about 0.1 eV too high for each Sn atom, as our fit to measured intermetallics also finds, with a wide scatter. That changes its energy above the hull only where elemental Sn is a competing phase."], "values": {"formation_energy_eV_per_atom": -0.742, "energy_above_hull_meV_per_atom": 20, "cohesive_energy_eV_per_atom": 4.58, "band_gap_eV": 0.0, "states_at_fermi_level_per_eV_per_atom": 0.46, "unenhanced_sommerfeld_coefficient_mJ_per_K2_per_mol_of_atoms": 1.07, "density_g_per_cm3": 9.47, "volume_Å3_per_atom": 22.69, "magnetic_order": "none", "formation_energy_with_spin_orbit_eV_per_atom": -0.722, "band_gap_with_spin_orbit_eV": 0.0, "states_at_fermi_level_with_spin_orbit_per_eV_per_atom": 0.46, "dimensions_of_bonding": 3, "is_polar": false, "nearest_neighbours_Å": {"Ni–Sn": 2.63, "Pt–Sn": 2.63, "Sr–Ni": 3.47}, "neighbours": {"Sr": "2 Ni at 3.47 Å, 6 Pt (2 at 3.47 and 4 at 3.53 Å) and 8 Sn (4 at 3.52 and 4 at 3.59 Å) [1 more Sn at 3.86 Å]", "Ni": "4 Sn at 2.63 Å, 4 Pt at 3.26 Å and 4 Sr at 3.47 Å", "Pt1": "4 Sn at 2.63 Å, 4 Ni at 3.26 Å and 4 Sr at 3.47 Å", "Pt2": "5 Sn (1 at 2.67 and 4 at 2.70 Å) and 4 Sr at 3.53 Å", "Sn1 and Sn2": "4 Pt at 2.70 Å, 4 Sn at 3.26 Å and 4 Sr at 3.59 Å [distorted cuboctahedron]", "Sn3": "2 Ni at 2.63 Å, 3 Pt (2 at 2.63 and 1 at 2.67 Å) and 4 Sr at 3.52 Å [1 more Sr at 3.86 Å]"}, "lowest_mixture_of_other_formulas": [{"formula": "Sr6Pt11Sn12", "space_group": "Ibam", "share_of_atoms": 0.58, "formation_energy_eV_per_atom": -0.857, "structure_is_from": "the Materials Project"}, {"formula": "SrPtSn", "space_group": "Pnma", "share_of_atoms": 0.2, "formation_energy_eV_per_atom": -0.934, "structure_is_from": "the Materials Project"}, {"formula": "Ni3Sn2", "space_group": "Pnma", "share_of_atoms": 0.167, "formation_energy_eV_per_atom": -0.215, "structure_is_from": "the Materials Project"}, {"formula": "SrPtSn2", "space_group": "Cmcm", "share_of_atoms": 0.053, "formation_energy_eV_per_atom": -0.806, "structure_is_by_analogy": true}], "energy_above_that_mixture_meV_per_atom": 20}, "structure": {"cell": {"a": 4.61, "c": 10.677}, "sites": [["Sr", "2g", 0, 0.5, 0.2427], ["Ni", "1a", 0, 0, 0], ["Pt", "1b", 0.5, 0.5, 0], ["Pt", "2g", 0, 0.5, 0.631], ["Sn", "1c", 0.5, 0.5, 0.5], ["Sn", "1d", 0, 0, 0.5], ["Sn", "2g", 0, 0.5, 0.8815]], "relaxed_in": "r²SCAN", "before_relaxation": {"source": "a calculated one from the Alexandria database", "space_group": "P-4m2", "cell": {"a": 4.639, "c": 10.842}, "sites": [["Sr", "2g", 0, 0.5, 0.2424], ["Ni", "1a", 0, 0, 0], ["Pt", "1b", 0.5, 0.5, 0], ["Pt", "2g", 0, 0.5, 0.6334], ["Sn", "1c", 0.5, 0.5, 0.5], ["Sn", "1d", 0, 0, 0.5], ["Sn", "2g", 0, 0.5, 0.8816]]}}, "notes_on_the_results": {"notes": ["The formation energy is relative to fcc Sr (ferromagnetic in r²SCAN, unlike the real metal; the moments lower that metal by about 8 meV per Sr atom), ferromagnetic fcc Ni, fcc Pt and grey Sn.", "No lower state came from starting with parallel or opposed spins."]}, "run_times": {"relaxation_and_ground_state": ["The learned potential PET-OMat, first guess at the structure, which DFT may not use (10 atoms): 8 s on 4 vCPUs (AMD EPYC).", "Our DFT code, r²SCAN single point, 8 runs: from 14 s (10 atoms, 144 k-points, light settings) to 51 s (20 atoms, 72 k-points, spin-polarised, light settings) on 4 vCPUs (AMD EPYC), summing to 4.1 min.", "Our DFT code, r²SCAN single point (20 atoms, 72 k-points, spin-polarised, light settings): 23 s on 16 vCPUs (AMD EPYC).", "Our DFT code, r²SCAN relaxation (10 atoms, 192 k-points, 6 steps): 16 s on 16 vCPUs (AMD EPYC).", "Our DFT code, r²SCAN single point with band energies (10 atoms, 196 k-points, bands at 121 k-points): 18 s on 16 vCPUs (AMD EPYC).", "Our DFT code, r²SCAN single point with density of states (10 atoms, 147 k-points, 1,176-point k-mesh for the density of states): 20 s on 16 vCPUs (AMD EPYC).", "Our DFT code, r²SCAN+SOC single point with density of states (10 atoms, 147 k-points, 1,176-point k-mesh for the density of states): 32 s on 16 vCPUs (AMD EPYC).", "Together these used 46 vCPU-minutes."]}}